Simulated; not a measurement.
{"formula": "MgMn2F6", "space_group": "P4_2/mnm", "property": "electric field gradients and quadrupole couplings", "method": {"name": "r²SCAN+U (U = 1.7 eV on Mn)", "program": "dft", "known_error": "In our tests on 74 crystals, none a known magnet or with a U, 83 quadrupole couplings lay typically 10% from the measured ones, but small ones can be far off, and in four salts with nearly degenerate d orbitals Fe's Mössbauer splittings were mostly 1.6 to 3 times too large."}, "notes": ["The gradients are for atoms at rest. Vzz is the tensor's principal value of largest size. A coupling is the size of eQVzz/h, for the isotope's tabulated quadrupole moment Q (Stone, IAEA, INDC(NDS)-0833, 2021). A site's number counts its element's sites in the structure's order.", "The gradients are those of the magnetic state, whose order, uneven filling of the orbitals or slight distortion can give a site a gradient or an asymmetry that the structure's symmetry forbids. Where it makes a site's atoms differ, the largest is given. An NQR line leaves out the hyperfine field of that order, which would split it.", "The remaining notes are on the crystal's structure and ground state.", "In our tests on five chlorides and bromides, the gap in r²SCAN with a U was up to 1.5 eV too narrow. We have tested no fluoride, whose gap may be several eV too narrow.", "r²SCAN+U can choose the wrong magnetic order, or give one to a crystal that really has none."], "values": {"sites": {"Mg": {"Vzz_1e21_V_per_m2": 0.65, "asymmetry": 0.38, "isotope": "25Mg", "quadrupole_coupling_size_MHz": 3.15, "highest_NQR_line_MHz": 0.92}, "Mn": {"Vzz_1e21_V_per_m2": 2.6, "asymmetry": 0.02, "Vzz_axis": "at right angles to c", "isotope": "55Mn", "quadrupole_coupling_size_MHz": 20.8, "highest_NQR_line_MHz": 6.23}, "F1": {"Vzz_1e21_V_per_m2": -5.69, "asymmetry": 0.31}, "F2": {"Vzz_1e21_V_per_m2": -5.2, "asymmetry": 0.36}}}, "structure": {"cell": {"a": 4.803, "c": 9.665}, "sites": [["Mg", "2a", 0, 0, 0], ["Mn", "4e", 0, 0, 0.3338], ["F", "4f", 0.2934, 0.2934, 0], ["F", "8j", 0.3091, 0.3091, 0.3423]], "relaxed_in": "r²SCAN+U (U = 1.7 eV on Mn)", "starting_structure": "a guess, made by putting other elements into another crystal's structure, and relaxing or resizing it with learned potentials"}, "ground_state": {"method": "r²SCAN+U", "program": "dft", "energy_above_hull_meV_per_atom": 6, "magnetic_order": "antiferromagnetic"}, "notes_on_the_results": {"notes": ["Among the atoms of Mn, Vzz lies along 2 different directions.", "By Löwdin's projections, Mn's d orbitals hold 5.19 electrons, and dxy + dx²−y² − (dxz + dyz)/2 − dz² is +0.02, with z along the axis of Vzz. These counts move charge from anions to cations, so they compare only between sites with like neighbours, and to about 0.03 electron. A positive imbalance makes Vzz more positive, but uneven p orbitals, which aren't counted, often outweigh it."]}, "run_times": {"this_property": ["r²SCAN+U single point with electric field gradients (18 atoms, 192 k-points, spin-polarised): 16 s on 16 vCPUs (AMD EPYC).", "r²SCAN+U single point (18 atoms, 192 k-points, spin-polarised): 20 s on 16 vCPUs (AMD EPYC).", "Together these used 9.6 vCPU-minutes."]}}